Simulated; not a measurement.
{"kind": "a ferroelectric domain wall's energy and its barrier to moving", "material": "HfO₂", "phase": "the polar orthorhombic phase (Pca2₁), with its long axis a, its polar and spacer layers of oxygen stacked along b, and its polar axis c. Its non-polar parent is taken as the cubic fluorite", "condition": "a bulk crystal strained across its polar axis, by +1.5% along a and 0% along b, with c relaxed, as in a film", "wall": "180° wall on (010), with the tetragonal pattern reversed and the polar layers shifted by half a cell", "domains": "B is A under the operation (−a,−b,−c) about a cation's site of the cubic fluorite. The tetragonal pattern is the oxygen columns' alternating shift along a.", "route": "As the wall moves, each oxygen stays within its own tetrahedron of cations.", "method": "Plane-wave PAW DFT at 0 K, with no applied field and no zero-point energy, in our DFT code, whose builds are named with the runs below. The main method is r²SCAN+rVV10, on whose forces the structures were relaxed. The periodic cell has 132 sites and two walls, and is 55 Å long. Its first two vectors are the single domain's, and its third was free, under that domain's own stress, so that the energies are enthalpies. The two domains were joined at a plane and relaxed. After a first, narrower search, the learned potential PET-MAD relaxed 180 shaken or shifted copies of one wall, in 2 rounds that each began from the lowest form so far. DFT relaxed 4 forms, that of the first search included, each with the second wall made an image of the first, and the wall's energy is half of the cell's excess. A form was barred if it changed the middle of a domain, moved the wall, left over 11.5 Å with no polar row, had a monoclinic layer or reversed the polarisation more than once. The step is a climbing elastic band of 22 images, on which one wall moves by 5.02 Å to its next like place, everywhere at once. PET-MAD relaxed 12 starting paths, and DFT 2 of them, with steps that the potential proposed. For those starts and steps, a rough term for long-range electric fields was added to the potential. r²SCAN and PBEsol each relaxed the main method's form again, on its own relaxed crystal's lattice, and its band too if that form lasted. The values in LDA and HSE06 are single points on the main method's structures, stretched to each one's own lattice, which tend to agree better than separate relaxations would. Our DFT code's energies are on a 4×4×1 k-mesh through Γ, where the relaxations had it shifted, at a cutoff of 540 eV (510 in HSE06). Its search for lower electronic states was on for each of those points, which were closed shells, without spin. A real wall moves far more easily, by small nuclei and with the help of heat.", "numerical_checks": "In a few early wurtzites and PbTiO₃, VASP's wall energies and barriers on the same structures lay within 3% of these. In 19 walls a search three times as wide changed no energy by over 0.1%, and lowered no barrier by over 3.4 mJ/m² (7%). In short cells of 17 wurtzites and PbTiO₃ the RPA's wall energies lay 3 to 14% over r²SCAN's, and its barriers within 9%. In AgI, CuI and CuBr its energies were 25 to 290% higher, and its barriers up to 41%. In nine fluorites its energies lay within 3%, but for the Pbca wall's, which were about 10 mJ/m² (35 to 71%) lower, and its barriers were up to 54% higher. In longer cells GaN's values moved by under 1%, and the energy and barrier of PbTiO₃'s 90° wall by 1.5 and 11%.", "series": ["The 180° wall on (010), with the tetragonal pattern reversed and the polar layers shifted by half a cell, moving so that each oxygen stays within its own tetrahedron of cations, in bulk HfO₂ that is strained across its polar axis, changing the strain along a"], "lab_check": "No measured wall energy, barrier or binding energy was found for HfO₂ or ZrO₂, so these values are unchecked. Of the first twelve 180° walls calculated in Hf₀.₅Zr₀.₅O₂, the main method's lowest is the one that is locally Pbca, which is the one that has been imaged (PMC8814215). That is a weak test, since earlier calculations agree. A preprint's line scans find more La at two of HfO₂'s walls than in the domains (arXiv:2603.15041), and our mark, set beforehand, was that La paired with a vacancy binds by over 0.05 eV at more than half of the walls. It does so at four of the six that were calculated, one of them by only 0.07 eV, and the other two give no binding, since the vacancy hops. That too is weak, as it tests only a sign, and our rule for telling a hop was settled after those runs.", "doubts": ["A step of this wall has several routes, often within about a tenth of each other, which the methods rank differently. All follow the main method's here, so another's own barrier can be lower, the LDA's perhaps by a third.", "Some of these results are doubtful; see the notes after them."], "barrier_to_one_step_mJ_per_m2": {"r²SCAN+rVV10": 364.8, "r²SCAN": 344.2, "PBEsol": 349.3, "LDA": 397.0, "HSE06": 334.1}, "frame": "The wall lies in the xy plane, with the domain A above it and B below, and a step moves it upwards, so that B grows. From the non-polar parent, A's cations are shifted against its anions towards +x, and B's towards −x, and at a 90° wall both towards +z as well. A row is a line of atoms along x.", "in_r²SCAN+rVV10": {"single_domain": {"lattice_Å": {"a": 5.31, "b": 5.018, "c": 5.023}, "tensile_stress_GPa": {"a": 5.3, "b": 1.7, "c": 0.0}, "change_of_polarisation_as_the_wall_passes_by_Berry_phases_µC_per_cm2": 102.2}, "expansion_across_the_wall_pm": 5, "offset_of_A's_cation_lattice_from_B's_along_x_and_y_pm": [-22, 0], "form": "The wall has split in two. The polarisation reverses across one spacer layer, as in the antipolar phase (Pbca), and the extra layer lies within one domain, between polar layers of the same sign.", "rows_across_the_wall": {"columns": "element, height above the wall (Å), shift along x (Å) from the middle of its four cations in the cubic parent", "rows": ["O -8.6 0.568", "O -8.6 0.570", "O -6.1 -0.006", "O -6.1 -0.007", "O -3.6 0.597", "O -3.6 0.608", "O -1.1 0.015", "O -1.1 -0.018", "O 1.4 -0.582", "O 1.4 -0.547", "O 3.9 0.003", "O 3.9 -0.029", "O 6.4 -0.268", "O 6.4 -0.048", "O 8.9 -0.456", "O 8.9 -0.493"]}, "bonds_and_charges": {"about": "An ion's neighbours are the counter-ions within 1.27 times the mean of its three shortest bonds.", "in_a_domain": {"Hf": {"ions_by_number_of_neighbours": {"7": 4}, "shortest_mean_longest_bond_Å": [2.03, 2.151, 2.262], "least_and_most_Bader_charge": [2.73, 2.73]}, "O": {"least_and_most_Bader_charge": [-1.37, -1.36]}}, "within_2.9_Å_of_the_wall": {"Hf": {"ions_by_number_of_neighbours": {"7": 6}, "shortest_mean_longest_bond_Å": [2.02, 2.152, 2.337], "least_and_most_Bader_charge": [2.73, 2.73]}, "O": {"least_and_most_Bader_charge": [-1.38, -1.36]}}, "the_same_at_the_top_of_the_step": {"O": {"least_and_most_Bader_charge": [-1.39, -1.34]}, "Hf": {"ions_by_number_of_neighbours": {"6": 2, "7": 2}, "shortest_mean_longest_bond_Å": [2.015, 2.137, 2.359], "least_and_most_Bader_charge": [2.72, 2.74]}}}, "step": {"wall's_area_in_the_cell_Å2": 26.7, "images'_energies_meV": [0, 88, 174, 287, 208, 196, 371, 495, 607, 503, 523, 528, 541, 565, 600, 546, 486, 593, 593, 593, 589, 235, 52, -2], "share_of_the_step's_dipole_by_formal_charges": [0.0, -0.03, -0.09, 0.04, 0.17, 0.15, 0.13, 0.17, 0.24, 0.35, 0.42, 0.45, 0.53, 0.57, 0.58, 0.61, 0.69, 0.81, 0.82, 0.82, 0.83, 0.92, 0.97, 1.0], "furthest_move": "O, by 1.76 Å", "order": "The cell's 2 moving rows go partly out of step."}}, "in_r²SCAN": {"lattice_Å": {"a": 5.325, "b": 5.03, "c": 5.04}, "tensile_stress_GPa": {"a": 5.0, "b": 1.5, "c": 0.0}, "change_of_polarisation_as_the_wall_passes_by_Berry_phases_µC_per_cm2": 97.2}, "in_PBEsol": {"lattice_Å": {"a": 5.307, "b": 5.018, "c": 5.02}, "tensile_stress_GPa": {"a": 5.1, "b": 1.6, "c": 0.0}, "change_of_polarisation_as_the_wall_passes_by_Berry_phases_µC_per_cm2": 102.9}, "band_edges": {"about": "On the k-mesh, with the potentials lined up in the middles of the domains.", "r²SCAN+rVV10": {"gap_of_a_single_domain_eV": 4.983, "gap_of_the_cell_with_walls_eV": 4.43, "shifts_of_its_valence_and_conduction_edges_eV": [0.32, -0.23]}, "HSE06": {"gap_of_a_single_domain_eV": 6.112, "gap_of_the_cell_with_walls_eV": 5.533, "shifts_of_its_valence_and_conduction_edges_eV": [0.34, -0.24]}}, "structure_in_r²SCAN+rVV10": {"about": "The atoms within 5.5 Å of the plane where the domains were joined, in Å.", "cell": [[5.023, 0.0, 0.0], [0.0, 5.31, 0.0], [0.0, 0.0, 55.299]], "atoms": ["Hf 0.049 -0.192 -5.235", "Hf 2.560 2.822 -5.235", "O 1.888 1.961 -3.514", "O 4.399 0.669 -3.514", "O 1.899 4.614 -4.273", "O 4.411 3.326 -4.273", "Hf 0.022 2.458 -2.549", "Hf 2.534 0.172 -2.550", "O 1.271 1.258 -1.176", "O 3.783 1.372 -1.176", "O 1.239 4.034 -1.615", "O 3.750 3.905 -1.615", "Hf -0.021 -0.190 -0.241", "Hf 2.490 2.820 -0.241", "O 0.619 0.687 1.462", "O 3.131 1.942 1.462", "O 0.654 3.350 0.750", "O 3.166 4.590 0.750", "Hf -0.088 2.492 2.436", "Hf 2.423 0.137 2.436", "O 1.205 1.514 3.760", "O 3.716 1.116 3.760", "O 1.173 4.145 3.502", "O 3.685 3.794 3.502", "Hf -0.019 -0.084 4.856", "Hf 2.492 2.714 4.856"]}, "notes_on_the_results": {"doubts": ["In r²SCAN+rVV10: Even after images were added, an atom moves by over 0.45 Å between two on the band's upper part, so a hump could lie between them.", "In r²SCAN: Even after images were added, an atom moves by over 0.45 Å between two on the band's upper part, so a hump could lie between them."]}, "run_times": ["r²SCAN+rVV10 relaxation of the unit cell in our DFT code, with starts or steps proposed by the learned potential PET-MAD, and its Berry phases, 2 runs (12 atoms): 73 to 93 s each on 8 vCPUs (AMD EPYC).", "r²SCAN+rVV10 relaxations and elastic bands of a clean wall in our DFT code, with starts or steps proposed by the learned potential PET-MAD and a rough term for long-range fields (132 atoms): 13,360 s on 16 vCPUs (AMD EPYC).", "search for a wall's forms by the learned potential PET-MAD, with a rough term for long-range fields, 2 runs (132 atoms): 402 to 735 s each on 16 vCPUs (Intel Xeon).", "r²SCAN+rVV10 relaxation of a clean wall in our DFT code, with starts or steps proposed by the learned potential PET-MAD, 5 runs (132 atoms): 508 to 1,376 s each on 16 vCPUs (Intel Xeon).", "search for a wall's paths by the learned potential PET-MAD, with a rough term for long-range fields (132 atoms): 1,005 s on 16 vCPUs (Intel Xeon).", "r²SCAN+rVV10 elastic band of a clean wall in our DFT code, with starts or steps proposed by the learned potential PET-MAD and a rough term for long-range fields, 7 runs (132 atoms): 3,442 to 19,131 s each on 16 vCPUs (Intel Xeon, Intel Xeon 6975P-C).", "r²SCAN+rVV10 single points in our DFT code, with a search for lower electronic states (132 atoms): 1,234 s on 16 vCPUs (AMD EPYC).", "LDA relaxation of the unit cell in our DFT code, with starts or steps proposed by the learned potential PET-MAD, and its Berry phases, 2 runs (12 atoms): 55 to 76 s each on 8 vCPUs (AMD EPYC, Intel Xeon).", "LDA single points in our DFT code, with a search for lower electronic states (132 atoms): 377 s on 16 vCPUs (AMD EPYC).", "HSE06 relaxation of the unit cell in our DFT code, with starts or steps proposed by the learned potential PET-MAD, 2 runs (12 atoms): 63 to 88 s each on 8 vCPUs (AMD EPYC, Intel Xeon).", "HSE06 single points in our DFT code, with a search for lower electronic states (132 atoms): 182 s on one H100.", "r²SCAN relaxation of the unit cell in our DFT code, with starts or steps proposed by the learned potential PET-MAD, and its Berry phases, 2 runs (12 atoms): 61 to 126 s each on 8 vCPUs (AMD EPYC, Intel Xeon).", "r²SCAN relaxations and elastic bands of a clean wall in our DFT code, with starts or steps proposed by the learned potential PET-MAD and a rough term for long-range fields (132 atoms): 14,283 s on 16 vCPUs (Intel Xeon).", "r²SCAN relaxation of a clean wall in our DFT code, with starts or steps proposed by the learned potential PET-MAD, 2 runs (132 atoms): 284 to 296 s each on 16 vCPUs (AMD EPYC).", "r²SCAN elastic band of a clean wall in our DFT code, with starts or steps proposed by the learned potential PET-MAD and a rough term for long-range fields, 4 runs (132 atoms): 4,468 to 5,303 s each on 16 vCPUs (AMD EPYC, AMD EPYC 9755, Intel Xeon 6975P-C).", "r²SCAN single points in our DFT code, with a search for lower electronic states (132 atoms): 2,550 s on 16 vCPUs (Intel Xeon 6975P-C).", "PBEsol relaxation of the unit cell in our DFT code, with starts or steps proposed by the learned potential PET-MAD, and its Berry phases, 2 runs (12 atoms): 63 to 94 s each on 8 vCPUs (AMD EPYC).", "PBEsol relaxations and elastic bands of a clean wall in our DFT code, with starts or steps proposed by the learned potential PET-MAD and a rough term for long-range fields (132 atoms): 12,573 s on 16 vCPUs (AMD EPYC).", "PBEsol relaxation of a clean wall in our DFT code, with starts or steps proposed by the learned potential PET-MAD, 2 runs (132 atoms): 297 to 419 s each on 16 vCPUs (AMD EPYC).", "PBEsol elastic band of a clean wall in our DFT code, with starts or steps proposed by the learned potential PET-MAD and a rough term for long-range fields, 2 runs (132 atoms): 4,767 to 5,445 s each on 16 vCPUs (AMD EPYC, AMD EPYC 9755).", "PBEsol single points in our DFT code, with a search for lower electronic states (132 atoms): 558 s on 16 vCPUs (AMD EPYC 9755)."]}